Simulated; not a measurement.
{"material": "Ti3O", "space_group": "P312 (149)", "method": "Plane-wave PAW DFT in our DFT code, on a perfect, fully ordered crystal, which may really be disordered, or stable only at another pressure or temperature. The main method, r²SCAN, relaxed it at 0 K within its space group, and searched its primitive cell for a lower electronic or magnetic state. Its Fermi surface is in r²SCAN, PBEsol, LAK (the meta-GGA of Lebeda, Aschebrock and Kümmel) and HSE06, all from that structure and any moments, with no further search. Spin–orbit coupling is left out unless it's named. The interpolated bands were cut into sheets at a row of energies, for a thermal mean at 295 K, and Chambers's formula was summed over the electrons' semiclassical orbits on them, without magnetic breakdown. Except in any section on phonons, the scattering isn't calculated. Every state is assumed to have either the same mean free path λ or the same relaxation time, whose size then cancels from the weak-field Hall coefficient. In r²SCAN, PBEsol and LAK the sheets are the program's coarser ones, since the run with the usual ones failed. The Hall tensors for assumed scattering in r²SCAN, PBEsol and LAK, at 295 K, and any bands' parts of them, come instead from further runs, in which our own code summed the weak-field limit of Chambers's formula over the sheets' triangles, with no orbits. Those sheets were cut at the usual accuracy.", "definitions": "The Hall tensor R is that of E = (R B) × J, and is negative for electrons. Its mean is a third of its trace. The Hall density is 1/|eR|, from that mean, and counts the carriers only for a single round pocket. ρλ is the resistivity times an equal path, and its mean is that of the mean conductivity. The Hall mobility is the size of the mean R over the mean resistivity, so in an anisotropic metal it mixes directions. It's left out where the anisotropy is extreme, or puts it above the mobility for every choice of axes. The ballistic conductance is per area of the named plane. x lies along a, y in the plane of a and b, and z at right angles to both.", "tests": "Our tests, as shares of a Hall tensor's largest component (or of 0.5e-10 m³/C, if that is more), for assumed scattering: in the main method, finer meshes and sheets moved about 4,000 metals' tensors at 0 K by a median 0.3%, about one in 100 by over 10%, and the worst by 56%. Our own sum over the triangles stands in for the orbits where the usual sheets failed, where ρλ differs over tenfold between directions, or where the tensors at 0 and 295 K lie very far apart. In PBEsol, VASP with BoltzTraP2 repeated 131 cells of up to 8 atoms within a median 2.5% for equal paths and 5% for equal times, though a tenth were over about 20% off, and the worst 73%. The finer settings moved the mean transverse magnetoresistance at 100 T nm by a median 0.3% of itself and up to 20%, where it's over 0.001%. HSE06's k-mesh is twice as coarse as the others', and neither it nor the phonons' meshes were tested.", "lab_check": "Our Hall coefficients missed their lab check, which was fixed beforehand for equal paths. In 15 nonmagnetic compounds at room temperature, two of them silicides and none an aluminide, the main method's differed from the measured ones by a median 59%, with one sign wrong, and 5 of 14 elements' signs were wrong too. For equal times the compounds' differed by 57%, with no sign wrong. With the phonons' own scattering they differed by 39%, with no sign wrong, in the 14 that gave a value. Most of the measurements are of films or were read off figures, and three doubtful ones were left out. Other studies of three of our worst misses, which we looked for only afterwards, differ from those used by up to tenfold and lie nearer to ours, so these figures may overstate our errors up to twofold.", "series": ["The O–Ti system: Hall coefficients"], "doubts": ["Some of these results are doubtful; see the notes after them."], "with_the_phonons'_scattering": "Its phonons weren't calculated, so its stability is unchecked too.", "Hall_coefficient_at_295_K_for_assumed_scattering_1e-10_m3_C": {"r²SCAN": {"equal_mean_free_paths": {"field along a": -3.6, "field along c": -0.27, "mean": -2.49}, "equal_relaxation_times": {"field along a": -2.95, "field along c": 1.9, "mean": -1.33}}, "PBEsol": {"equal_mean_free_paths": {"field along a": -6.16, "field along c": 2.25, "mean": -3.36}, "equal_relaxation_times": {"field along a": -9.27, "field along c": 2.05, "mean": -5.5}}, "LAK": {"equal_mean_free_paths": {"field along a": -2.75, "field along c": -1.58, "mean": -2.36}, "equal_relaxation_times": {"field along a": -0.053, "field along c": 2.07, "mean": 0.653}}, "HSE06": {"equal_mean_free_paths": {"field along a": -6.66, "field along c": -3.13, "mean": -5.48}, "equal_relaxation_times": {"field along a": -2.63, "field along c": 0.344, "mean": -1.64}}}, "its_mean_for_equal_paths": {"sign": "All 4 methods with a value have it negative, though they share that assumption.", "range_across_methods_1e-10_m3_C": 3.12, "as_percent_of_their_mean_size": 91.0, "equal_times_give_the_opposite_sign_in": ["LAK"]}, "from_that_mean": {"r²SCAN": {"sign": "as of electrons", "Hall_density_1e22_per_cm3": 2.51, "Hall_density_per_atom": 0.339, "Hall_mobility_for_each_nm_of_path_cm2_V_s": 0.7}, "PBEsol": {"sign": "as of electrons", "Hall_density_1e22_per_cm3": 1.86, "Hall_density_per_atom": 0.251, "Hall_mobility_for_each_nm_of_path_cm2_V_s": 0.944}, "HSE06": {"sign": "as of electrons", "Hall_density_1e22_per_cm3": 1.14, "Hall_density_per_atom": 0.154, "Hall_mobility_for_each_nm_of_path_cm2_V_s": 1.48}}, "by_band_in_r²SCAN_for_equal_paths": {"about": "The bands near the Fermi level, upwards in energy, but for those with next to no part. Two that a screw axis sticks together on a face of the zone count as one.", "bands": [{"percent_of_the_conductivity": 0.1, "part_of_the_mean_Hall_coefficient_1e-10_m3_C": 0.018}, {"percent_of_the_conductivity": 6.4, "part_of_the_mean_Hall_coefficient_1e-10_m3_C": 3.57}, {"percent_of_the_conductivity": 36.3, "part_of_the_mean_Hall_coefficient_1e-10_m3_C": 2.79}, {"percent_of_the_conductivity": 55.8, "part_of_the_mean_Hall_coefficient_1e-10_m3_C": -8.16}, {"percent_of_the_conductivity": 1.4, "part_of_the_mean_Hall_coefficient_1e-10_m3_C": -0.692}, {"percent_of_the_conductivity": 0.0, "part_of_the_mean_Hall_coefficient_1e-10_m3_C": -0.014}]}, "magnetoresistance": {"about": "The rise of the resistivity in a field, in % and to no finer than 0.001, for equal paths. It depends only on the field times the path. A mean is over fields and currents along x, y and z. These values have no lab check.", "transverse_mean": {"r²SCAN": {"100 T nm": 1.8, "1000 T nm": 38.0}, "PBEsol": {"100 T nm": 2.0, "1000 T nm": 44.0}, "LAK": {"100 T nm": 1.6, "1000 T nm": 34.0}, "HSE06": {"100 T nm": 1.5, "1000 T nm": 33.0}}, "longitudinal_mean": {"r²SCAN": {"100 T nm": 0.88, "1000 T nm": 14.0}, "PBEsol": {"100 T nm": 0.9, "1000 T nm": 14.0}, "LAK": {"100 T nm": 0.79, "1000 T nm": 14.0}, "HSE06": {"100 T nm": 0.67, "1000 T nm": 11.0}}, "in_r²SCAN_at_100_T_nm": {"field along x": {"current along x": 1.1, "current along y": 2.4, "current along z": 1.9}, "field along y": {"current along x": 2.4, "current along y": 1.1, "current along z": 1.9}, "field along z": {"current along x": 1.1, "current along y": 1.1, "current along z": 0.45}}}, "Fermi_surface": {"r²SCAN": {"rho_lambda_1e-16_ohm_m2": {"along a": 44.3, "along c": 25.5, "mean": 35.5}, "mean_speed_1e5_m_s": 1.68, "ballistic_conductance_1e15_S_m2": {"(0001)": 0.247, "(10-10)": 0.173, "(11-20)": 0.177, "(10-11)": 0.191}}, "PBEsol": {"rho_lambda_1e-16_ohm_m2": {"along a": 47.3, "along c": 23.8, "mean": 35.6}, "mean_speed_1e5_m_s": 1.7, "ballistic_conductance_1e15_S_m2": {"(0001)": 0.263, "(10-10)": 0.163, "(11-20)": 0.169, "(10-11)": 0.186}}, "LAK": {"rho_lambda_1e-16_ohm_m2": {"along a": 42.7, "along c": 25.6, "mean": 35.0}, "mean_speed_1e5_m_s": 1.69, "ballistic_conductance_1e15_S_m2": {"(0001)": 0.246, "(10-10)": 0.18, "(11-20)": 0.184, "(10-11)": 0.195}}, "HSE06": {"rho_lambda_1e-16_ohm_m2": {"along a": 46.2, "along c": 26.4, "mean": 37.0}, "mean_speed_1e5_m_s": 2.09, "ballistic_conductance_1e15_S_m2": {"(0001)": 0.234, "(10-10)": 0.165, "(11-20)": 0.168, "(10-11)": 0.184}}}, "at_0_K": {"Hall_coefficient_1e-10_m3_C": {"r²SCAN": {"equal_mean_free_paths": {"field along a": -6.05, "field along c": -11.7, "mean": -7.95}, "equal_relaxation_times": {"field along a": -5.84, "field along c": -4.65, "mean": -5.45}}}, "largest_change_of_a_component_with_finer_meshes_and_sheets_in_r²SCAN": {"equal_mean_free_paths": {"1e-10_m3_C": 0.057, "percent_of_the_largest_component": 0.5}, "equal_relaxation_times": {"1e-10_m3_C": 0.027, "percent_of_the_largest_component": 0.5}}}, "copper_calculated_likewise": {"Hall_coefficient_at_295_K_1e-10_m3_C": {"with_the_phonons'_scattering": {"r²SCAN": -0.399, "PBEsol": -0.389, "RPBE": -0.477}, "equal_mean_free_paths": {"r²SCAN": -0.357, "PBEsol": -0.358, "LAK": -0.35, "HSE06": -0.375}, "equal_relaxation_times": {"r²SCAN": -0.452, "PBEsol": -0.453, "LAK": -0.444, "HSE06": -0.472}}, "transverse_magnetoresistance_at_100_T_nm_percent": {"r²SCAN": 0.027, "PBEsol": 0.027, "LAK": 0.027, "HSE06": 0.028}}, "structure_in_r²SCAN": {"conventional_cell": {"lengths_A": [5.1306, 5.1306, 14.2216], "angles_deg": [90.0, 90.0, 120.0]}, "primitive_vectors_A": [[5.1306, 0.0, 0.0], [-2.5653, 4.4433, 0.0], [0.0, 0.0, 14.2216]], "fractional_sites": [["Ti", 0.0066, 0.3339, 0.9118], ["Ti", 0.6661, 0.6727, 0.9118], ["Ti", 0.3273, 0.9934, 0.9118], ["Ti", 0.6661, 0.9934, 0.0882], ["Ti", 0.3273, 0.3339, 0.0882], ["Ti", 0.0066, 0.6727, 0.0882], ["Ti", 0.3334, 0.0054, 0.5788], ["Ti", 0.9946, 0.328, 0.5788], ["Ti", 0.672, 0.6666, 0.5788], ["Ti", 0.9946, 0.6666, 0.4212], ["Ti", 0.672, 0.0054, 0.4212], ["Ti", 0.3334, 0.328, 0.4212], ["Ti", 0.3338, 0.0063, 0.2447], ["Ti", 0.9937, 0.3276, 0.2447], ["Ti", 0.6724, 0.6662, 0.2447], ["Ti", 0.9937, 0.6662, 0.7553], ["Ti", 0.6724, 0.0063, 0.7553], ["Ti", 0.3338, 0.3276, 0.7553], ["O", 0.0, 0.0, 0.0], ["O", 0.3333, 0.6667, 0.0], ["O", 0.0, 0.0, 0.3332], ["O", 0.0, 0.0, 0.6668], ["O", 0.6667, 0.3333, 0.3331], ["O", 0.6667, 0.3333, 0.6669]]}, "notes_on_the_results": {"doubts": ["In HSE06 the program warned of a possible lower state, with a gap or unpaired spins, though true metals can get that warning too. None was searched for.", "For a field along at least one axis, the Hall coefficient's sign depends on the scattering.", "In r²SCAN its bands' parts of the mean Hall coefficient for equal paths nearly cancel, so unequal scattering could change even its sign."]}, "run_times": ["r²SCAN relaxation of the crystal, with a search for lower electronic states, in our DFT code (24 atoms): 1,360 s on 32 vCPUs (Intel Xeon).", "r²SCAN Fermi sheets at 295 K, with their orbits in a magnetic field, in our DFT code, in which at least one calculation stopped for want of memory: 267 s on 16 vCPUs (Intel Xeon).", "r²SCAN Fermi sheets at 295 K, with their orbits in a magnetic field, in our DFT code (24 atoms): 91 s on 16 vCPUs (AMD EPYC).", "r²SCAN Fermi sheets at 0 K, with their orbits in a magnetic field, in our DFT code, 2 runs (24 atoms): 59 to 150 s each on 16 vCPUs (AMD EPYC).", "PBEsol Fermi sheets at 295 K, with their orbits in a magnetic field, in our DFT code, in which at least one calculation stopped for want of memory: 370 s on 16 vCPUs (AMD EPYC).", "PBEsol Fermi sheets at 295 K, with their orbits in a magnetic field, in our DFT code (24 atoms): 253 s on 16 vCPUs (Intel Xeon).", "LAK Fermi sheets at 295 K, with their orbits in a magnetic field, in our DFT code, in which at least one calculation stopped for want of memory: 257 s on 16 vCPUs (AMD EPYC).", "LAK Fermi sheets at 295 K, with their orbits in a magnetic field, in our DFT code (24 atoms): 140 s on 16 vCPUs (Intel Xeon).", "HSE06 Fermi sheets at 295 K, with their orbits in a magnetic field, in our DFT code (24 atoms): 784 s on 16 vCPUs (AMD EPYC 9R45).", "r²SCAN Fermi sheets at 295 K, for the sum over their triangles, in our DFT code (24 atoms): 1,718 s on 16 vCPUs (Intel Xeon).", "PBEsol Fermi sheets at 295 K, for the sum over their triangles, in our DFT code (24 atoms): 530 s on 16 vCPUs (Intel Xeon).", "LAK Fermi sheets at 295 K, for the sum over their triangles, in our DFT code (24 atoms): 609 s on 16 vCPUs (Intel Xeon)."]}